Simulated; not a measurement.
{"formula": "RhIrSi", "space_group": "F-43m", "property": "relaxed structure and formation energy", "method": {"name": "r²SCAN", "program": "our DFT code", "known_error": "On alloys and other crystals with few anions or none in our tests, it missed measured formation enthalpies by 0.05 eV per atom and volumes by 1.5% on average. Its competing phases and elements may have used any of our builds. Put on one zero, their energies agreed within 0.13 meV per atom in nine of ten, but about one magnetic run in fifty ended in another state."}, "notes": ["A learned potential took the relaxation's first steps, and DFT finished it. No distortion of lower symmetry was looked for, except any that an order of spins or orbitals brings, so the crystal may be unstable against one.", "The values with spin–orbit coupling rest on a further run, with no atom moved. All the others leave it out. In our tests on six compounds, our DFT code and VASP differed by 0.01 eV per atom on average in the coupling's effect on the formation energy.", "The hull is built from a list of measured and predicted phases of these elements, in the same method. Most of those were relaxed by a learned potential and then loosely by DFT, which in a few left the potential's cell as it was.", "In our tests the cohesive energies of 22 transition metals missed by 0.4 eV per atom on average, and a compound carries its elements' errors in proportion.", "The states at the Fermi level are averaged over about 0.1 eV.", "The formation energy is relative to fcc Rh, fcc Ir and diamond Si.", "Our list of phases has no other structure of this formula, so none was compared."], "values": {"formation_energy_eV_per_atom": -0.642, "energy_above_hull_meV_per_atom": 30, "cohesive_energy_eV_per_atom": 6.39, "band_gap_eV": 0.0, "states_at_fermi_level_per_eV_per_atom": 0.75, "unenhanced_sommerfeld_coefficient_mJ_per_K2_per_mol_of_atoms": 1.77, "density_g_per_cm3": 12.28, "volume_Å3_per_atom": 14.57, "magnetic_order": "none", "formation_energy_with_spin_orbit_eV_per_atom": -0.628, "band_gap_with_spin_orbit_eV": 0.0, "states_at_fermi_level_with_spin_orbit_per_eV_per_atom": 0.76, "dimensions_of_bonding": 3, "is_polar": false, "nearest_neighbours_Å": {"Ir–Si": 2.42, "Rh–Si": 2.42}, "neighbours": {"Rh": "4 Si at 2.42 Å and 6 Ir at 2.80 Å", "Ir": "4 Si at 2.42 Å and 6 Rh at 2.80 Å", "Si": "4 Ir at 2.42 Å and 4 Rh at 2.42 Å"}, "shortest_distances_of_other_pairs_Å": {"Rh–Rh": 3.95, "Ir–Ir": 3.95, "Si–Si": 3.95}, "lowest_mixture_of_other_formulas": [{"formula": "Rh3Si2", "space_group": "P-3m1", "share_of_atoms": 0.417, "formation_energy_eV_per_atom": -0.858, "structure_is_from": "the Materials Project"}, {"formula": "RhIr2Si2", "space_group": "P-3m1", "share_of_atoms": 0.417, "formation_energy_eV_per_atom": -0.753, "structure_is_from": "Alexandria"}, {"formula": "Ir", "share_of_atoms": 0.167}], "energy_above_that_mixture_meV_per_atom": 30}, "structure": {"cell": {"a": 5.592}, "sites": [["Rh", "4a", 0, 0, 0], ["Ir", "4b", 0.5, 0.5, 0.5], ["Si", "4c", 0.25, 0.25, 0.25]], "relaxed_in": "r²SCAN", "before_relaxation": {"source": "a calculated one from the Alexandria database", "space_group": "F-43m", "cell": {"a": 5.638}, "sites": [["Rh", "4a", 0, 0, 0], ["Ir", "4b", 0.5, 0.5, 0.5], ["Si", "4c", 0.25, 0.25, 0.25]]}}, "notes_on_the_results": {"notes": ["No lower state came from starting with parallel or opposed spins."]}, "run_times": {"relaxation_and_ground_state": ["The learned potential PET-MAD, first guess at the structure, which DFT may not use (3 atoms): 13 s on 4 vCPUs (Intel Xeon).", "Our DFT code, r²SCAN single point, 8 runs: from 3 s (3 atoms, 9×9×9 k-mesh, light settings) to 14 s (6 atoms, 512 k-points, spin-polarised, light settings) on 4 vCPUs (AMD EPYC), summing to 55 s.", "Our DFT code, r²SCAN relaxation, 2 runs (3 atoms): 9 s (1,024 k-points, 5 steps) and 9 s (17×17×17 k-mesh, 4 steps) on 4 vCPUs (AMD EPYC).", "Our DFT code, r²SCAN single point with band energies (3 atoms, 1,024 k-points, bands at 177 k-points): 5 s on 4 vCPUs (AMD EPYC).", "Our DFT code, r²SCAN single point with density of states (3 atoms, 15×15×15 k-mesh): 10 s on 4 vCPUs (AMD EPYC).", "Our DFT code, r²SCAN+SOC single point with density of states (3 atoms, 15×15×15 k-mesh): 10 s on 16 vCPUs (AMD EPYC).", "Together these used 9.4 vCPU-minutes."]}}